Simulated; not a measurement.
{"formula": "TlBiS2", "space_group": "R-3m", "property": "infrared spectrum", "method": {"name": "r²SCAN+rVV10, from the harmonic vibrations at Γ and the Born charges, with the response to a field in r²SCAN", "program": "dft", "known_error": "In our tests of r²SCAN on 200 measured infrared and Raman lines of 41 crystals, half of the frequencies were within 1.6% and nine in ten within 7%, soft ones worst, but no intensity was compared with a measurement."}, "notes": ["By symmetry, the optical modes are A1g + Eg, seen in Raman spectra alone; and 2A2u + 2Eu, seen in infrared spectra alone.", "Only a few kinds of bond are examined in naming a mode's motion, so it may also stretch others.", "The lines are at their harmonic, transverse frequencies. Stability away from Γ wasn't calculated. Intensities are areas, averaged over directions and for a mole of the formula as it's written. A relative one has the largest as 100, and is null where symmetry forbids the line. Brackets give the direction of the field that is absorbed. Only the main shares of the kinetic energy are given.", "The remaining notes are on the crystal's structure and ground state.", "The ground state's two gaps alone don't show whether spin–orbit coupling has inverted the bands.", "Without spin–orbit coupling, the gap in r²SCAN+rVV10 of a compound of Pb, Bi or Po can be far wider than the real one, as it is in PbTe and Bi₂Te₃.", "With spin–orbit coupling a gap in r²SCAN+rVV10 is usually too narrow, unless the bands are inverted, so it needn't be nearer the real one than the gap without."], "caution": "Some of these results are doubtful; see the notes after them.", "structure": {"cell": {"a": 4.095, "c": 22.098}, "sites": [["Tl", "3a", 0, 0, 0], ["Bi", "3b", 0, 0, 0.5], ["S", "6c", 0, 0, 0.2376]], "relaxed_in": "r²SCAN+rVV10", "starting_structure": "a measured one from the Crystallography Open Database"}, "values": {"infrared_active_lines": 4, "strongest_line_cm-1": 87, "its_intensity_km_per_mol": 2647, "total_intensity_km_per_mol": 3527, "highest_polar_longitudinal_frequency_cm-1": 241, "lines": [{"frequency_cm-1": 42, "symmetry": "Eu (⊥ c)", "relative_intensity": 0, "raman_active": false, "kinetic_energy": "Tl 55%, Bi 44%"}, {"frequency_cm-1": 57, "symmetry": "A2u (∥ c)", "relative_intensity": 10, "raman_active": false, "kinetic_energy": "Tl 55%, S 25%, Bi 21%"}, {"frequency_cm-1": 87, "symmetry": "Eu (⊥ c)", "relative_intensity": 100, "raman_active": false, "kinetic_energy": "S 85%", "motion": "stretches Bi–S"}, {"frequency_cm-1": 176, "symmetry": "A2u (∥ c)", "relative_intensity": 22, "raman_active": false, "kinetic_energy": "S 62%, Bi 35%", "motion": "stretches Bi–S"}, {"frequency_cm-1": 214, "symmetry": "Eg", "relative_intensity": null, "raman_active": true, "kinetic_energy": "S 100%", "motion": "stretches Bi–S"}, {"frequency_cm-1": 246, "symmetry": "A1g", "relative_intensity": null, "raman_active": true, "kinetic_energy": "S 100%"}]}, "ground_state": {"method": "r²SCAN+rVV10", "program": "dft", "energy_above_hull_meV_per_atom": 0, "magnetic_order": "none"}, "notes_on_the_results": {"notes": ["The Born charges, as means over directions and each element's atoms, are 2.49 for Tl, 5.53 for Bi and −4.01 for S. A line's dipole needn't follow from the mean Born charges, since their principal values run from 1.82 to 3.84 for Tl and from 3.19 to 6.70 for Bi.", "Spin–orbit coupling more than halves the gap in r²SCAN+rVV10, so these values, which leave it out, may be far off."]}, "run_times": {"this_property": ["r²SCAN+rVV10 finite-difference Γ-point phonons with their ground state, 2 runs (4 atoms): 9 s (392 k-points) and 52 s (1,728 k-points) on 16 vCPUs.", "r²SCAN DFPT permittivity and Born charges with their ground state (4 atoms, 392 k-points, further k-points of its own for the field's response): 15 s on 16 vCPUs (AMD EPYC).", "Together these used 20 vCPU-minutes."]}}